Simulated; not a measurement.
{"formula": "TaCu2Au3", "space_group": "P4/mmm", "property": "Mössbauer parameters", "of": {"nucleus": "197Au"}, "method": {"name": "r²SCAN", "program": "dft", "known_error": "Those of linear gold(I) were 11 to 38% too small, and those of square-planar gold(III) up to 1.9 mm/s off, most of all where the measured one is near zero."}, "notes": ["Spin–orbit coupling is left out, which can move the gradients at and beside Ta and Au. In our tests it moved some heavy elements' by next to nothing, and Bi's in Bi₂Se₃ by over half.", "The line was fitted to shifts from −1.47 to +2.45 mm/s, so one outside that range may be further off."], "caution": "Some of these results are doubtful; see the notes after them.", "values": {"sites": {"Au1": {"isomer_shift_mm_per_s": null, "quadrupole_splitting_mm_per_s": 0.19}, "Au2": {"isomer_shift_mm_per_s": null, "quadrupole_splitting_mm_per_s": -0.68, "Vzz_1e21_V_per_m2": -6.38, "asymmetry": 0, "Vzz_axis": "along c"}}}, "structure": {"cell": {"a": 2.927, "c": 10.813}, "sites": [["Ta", "1a", 0, 0, 0], ["Cu", "2g", 0, 0, 0.3442], ["Au", "1d", 0.5, 0.5, 0.5], ["Au", "2h", 0.5, 0.5, 0.184]], "relaxed_in": "r²SCAN", "starting_structure": "a calculated one from the Alexandria database"}, "ground_state": {"method": "r²SCAN", "program": "dft", "energy_above_hull_meV_per_atom": 39, "magnetic_order": "none"}, "notes_on_the_results": {"notes": ["The parameters are for atoms at rest. Velocities are for the γ ray of 77.3 keV. The splitting has the sign of eQVzz, for the ground level's tabulated quadrupole moment Q of +547 mb (Stone, IAEA, INDC(NDS)-0833, 2021). A site's number counts its element's sites in the structure's order.", "At Au1 the isomer shift comes out as +1.43 mm/s.", "At Au1, a coarser mesh of k-points changes the quadrupole splitting by 0.05 mm/s.", "So its gradient, in 10²¹ V/m², isn't given as a value: Vzz = +1.84 along c and η = 0.", "At Au2 the isomer shift comes out as +3.09 mm/s.", "By Löwdin's projections in the DFT code, Au1's d orbitals hold 9.77 electrons, and dxy + dx²−y² − (dxz + dyz)/2 − dz² is −0.01, with z along the axis of Vzz; Au2's d orbitals hold 9.61 electrons, and dxy + dx²−y² − (dxz + dyz)/2 − dz² is +0.03, with z along the axis of Vzz. These counts move charge from anions to cations, so they compare only between sites with like neighbours, and to about 0.03 electron. A positive imbalance makes Vzz more positive, but uneven p orbitals, which aren't counted, often outweigh it.", "The isomer shift is against a source in Pt, from the density at the nucleus by a straight line that is fitted to the measured shifts of 12 sites. It misses those by nearly a fifth of their range, so the shift isn't given as a value."]}, "run_times": {"this_property": ["r²SCAN single point with electric field gradients (6 atoms, 4,232 k-points): 77 s on 4 vCPUs (Intel Xeon).", "r²SCAN single point with electric field gradients on a coarser k-mesh as a check (6 atoms, 1,936 k-points): 28 s on 4 vCPUs (Intel Xeon).", "r²SCAN single point (6 atoms, 972 k-points): 24 s on 4 vCPUs (AMD EPYC).", "Together these used 8.6 vCPU-minutes."]}}